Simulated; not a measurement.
{"formula": "Pd4CuAu4", "space_group": "I4/mmm", "property": "Mössbauer parameters", "of": {"nucleus": "197Au"}, "method": {"name": "r²SCAN", "program": "dft", "known_error": "Those of linear gold(I) were 11 to 38% too small, and those of square-planar gold(III) up to 1.9 mm/s off, most of all where the measured one is near zero."}, "notes": ["Spin–orbit coupling is left out, which can move the gradients at and beside Au. In our tests it moved some heavy elements' by next to nothing, and Bi's in Bi₂Se₃ by over half."], "values": {"sites": {"Au": {"isomer_shift_mm_per_s": null, "quadrupole_splitting_mm_per_s": -0.52, "Vzz_1e21_V_per_m2": -4.91, "asymmetry": 0.1, "Vzz_axis": "at right angles to c"}}}, "structure": {"cell": {"a": 8.448, "c": 3.959}, "sites": [["Pd", "8i", 0.3335, 0, 0], ["Cu", "2a", 0, 0, 0], ["Au", "8h", 0.3355, 0.3355, 0]], "relaxed_in": "r²SCAN", "starting_structure": "a calculated one from the Alexandria database"}, "ground_state": {"method": "r²SCAN", "program": "dft", "energy_above_hull_meV_per_atom": 28, "magnetic_order": "none"}, "notes_on_the_results": {"notes": ["The parameters are for atoms at rest. Velocities are for the γ ray of 77.3 keV. The splitting has the sign of eQVzz, for the ground level's tabulated quadrupole moment Q of +547 mb (Stone, IAEA, INDC(NDS)-0833, 2021).", "At Au the isomer shift comes out as +0.56 mm/s.", "By Löwdin's projections in the DFT code, Au's d orbitals hold 9.74 electrons, and dxy + dx²−y² − (dxz + dyz)/2 − dz² is +0.01, with z along the axis of Vzz. These counts move charge from anions to cations, so they compare only between sites with like neighbours, and to about 0.03 electron. A positive imbalance makes Vzz more positive, but uneven p orbitals, which aren't counted, often outweigh it.", "The isomer shift is against a source in Pt, from the density at the nucleus by a straight line that is fitted to the measured shifts of 12 sites. It misses those by nearly a fifth of their range, so the shift isn't given as a value."]}, "run_times": {"this_property": ["r²SCAN single point with electric field gradients (9 atoms, 3,000 k-points): 62 s on 4 vCPUs (Intel Xeon).", "r²SCAN single point with electric field gradients on a coarser k-mesh as a check (9 atoms, 1,280 k-points): 64 s on 4 vCPUs (Intel Xeon).", "r²SCAN single point (9 atoms, 648 k-points): 35 s on 4 vCPUs (AMD EPYC).", "Together these used 11 vCPU-minutes."]}}